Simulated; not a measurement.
{"subject": "A step of wet etching: the Si–H bond of SiH(SiH₃)(OH)–H, attacked in water by OH⁻, with 3 further water molecules", "context": "The cluster is a free molecule that stands for one site of silicon, with no lattice to hold it. The etchant is met in TMAH, KOH and ammonia baths. Clusters and etchants are crossed systematically, so this needn't be a workable etch, and one step's rate isn't a film's etch rate.", "cluster_smiles": "O[SiH:1]([SiH3])[H:2]", "etchant_smiles": "[OH-:3]", "numbered_atoms": "1 is the centre, 2 leaves it, and 3 or an atom like it attacks. Protons on N, O, S and halogens are free to move, so the names are of the starting forms.", "total_charge": -1, "method": {"search": "A learned potential (OrbMol-v2), with a correction for the solvent that we fitted to DFT, searched at random for the complexes, intermediates and saddles, with protons passing directly or by way of the other molecules. It kept only paths on which the named etchant breaks the named bond, though a water may bind the centre too, and which leave the cluster's other bonds whole. So an attack by another of the molecules, on another bond or on a capping group may be faster. Most of that search ran on a quicker network that we taught to copy the potential, which then refined the lowest. All structures are closed shells, so no path by way of radicals, or of the solid's own electrons and holes, was searched.", "structures_and_vibrations": "B3LYP-D4 in PySCF, in a C-PCM continuum of water with SMD's radii (but at least 2 Å for metals), then converged the lowest candidates, followed each saddle downhill to both its ends by relaxations in short steps, and gave the vibrations, by differences of its forces. Its basis is def2-SVP on H to F, and def2-TZVP on heavier atoms without the main groups' f functions, with diffuse functions on N, chalcogens and halogens. Every structure, vibration and energy here is from DFT or beyond. ", "energies": "Final energies are single points by PySCF, in the def2-TZVPD basis with density fitting, in SMD's continuum of water at 25 °C, with SMD18's radii for Br and I and at least 2 Å for each metal. Elements past Kr have def2's scalar-relativistic core potentials, and there is no other relativity, no spin–orbit coupling and no counterpoise correction. The second continuum is C-PCM, with 1.2 times the van der Waals radii (1.32 Å for H, and at least 2.4 Å for metals) and no surface tensions. The values in a vacuum are on the same structures. There most ions with two or more negative charges don't bind their last electrons, which only the basis holds in. CCSD(T) is a composite estimate of its basis limit in a vacuum, with ωB97M-V's solvation energy added: Hartree–Fock in quadruple zeta, MP2's correlation extrapolated from triple and quadruple zeta (both by PySCF), and Psi4's DLPNO-CCSD(T) less its local MP2 in triple zeta, with its normal cut-offs, but for a tight one on pairs and looser ones on triples. The bases are jun-cc-pV(n+d)Z for H, B to F and Al to Cl, cc-pwCVnZ for the d block, and aug-cc-pwCVnZ less its highest diffuse shell for the heavier p block, with core potentials from Cu on. The d block's outer cores and the heavier p block's d shells are correlated, and other cores are frozen. On 14 small reactions of ours, the local approximation was 0.014 eV (0.6% of their mean size) from canonical CCSD(T) on average, and at most 0.04 eV (3%), and bound every complex a little too weakly.", "charges_and_bond_orders": "Charges, Wiberg's bond orders (both in intrinsic atomic orbitals) and frontier levels are ωB97M-V's in SMD. Atoms are numbered by their lines in that point's own structure, and angles are in degrees.", "free_energies": "A free energy adds to each method's energy the zero-point and thermal terms of a rigid rotor and harmonic oscillator, with Grimme's free-rotor entropy for soft modes, at 1 mol/L. Each state is the lowest arrangement that was found for it, with no symmetry number or entropy of conformers, so values are for one bond. Changes of conformer and of hydrogen bonds, the moves of protons away from an intermediate's centre or within the reactants' and products' complexes, and a metal's uptake of water are all taken to be fast.", "barriers_and_rates": "The barrier is the largest rise in free energy along the path, from the separate reactants, their complex, or any intermediate that is reached before that rise's top. B3LYP-D4, with estimated thermal terms, judges which minima off the path are so reached. But where such a minimum seemed deep enough to raise the barrier, and its way in lay within about 30 kJ/mol of that top, ωB97M-V at 25 °C settles it for all methods. Every method's barrier is along the path that is lowest by ωB97M-V, which needn't be its own lowest. Rates are Eyring's, with no tunnelling or recrossing. The continuum is that of pure water at 25 °C at every temperature, which is a rough stand-in for a hot or concentrated bath, and its own entropy is counted in the energy. Bringing molecules together costs a gas's entropy here, so a barrier from the separate reactants probably grows too fast with temperature, by roughly 15 kJ/mol in 100 K, and these rates give no reliable activation energy."}, "known_errors": "These calculations missed their check against measurements, in every method. On 31 measured rates of molecules in water, ωB97M-V's barriers are 13 kJ/mol (17%) off on average, which is over a hundredfold in rate. It orders 49 of 53 clearly different pairs of molecules' rates rightly, but its differences are about as far off as the measured ones are large. Against 19 etch rates of Si, Ge and their compounds, each taken as one site's barrier, it's 27 kJ/mol (30%) off, and orders only 16 of 21 clear pairs rightly, so it doesn't predict selectivities. Its 22 activation energies are 30 kJ/mol (51%) too low on average. No molecule tested an oxidation, fluoride's attack on Si, or any bond of Si or Ge but Si–O, and nothing tested HfO₂, ZrO₂, a low-k film or any III–V compound but AlN. For Si–Si and Si–H bonds, ωB97M-V's barriers are 4 kJ/mol (5%) off on average against five etch rates of silicon, in baths with no oxidant. Water's own path also runs in such a bath, so a barrier above water's doesn't mean that this etchant slows the step. In our own tests, three new searches in place of the one, with an earlier and less thorough way of following them up, moved 102 barriers by 4 kJ/mol (6%) on average, 13 of them by over 10, and by at most 26. Converging and vibrating the structures again in a triple-zeta basis on every atom moved 21 smaller cases' barriers by 1.2 kJ/mol (1.4%) on average, and by at most 4. The forces leave out the grid's response. Adding it, on a finer grid, moved 34 structures' free energies by 0.3 kJ/mol on average (0.4% of a typical barrier), and by at most 3.", "separate_reactants": {"about": "The zero of every level is the cluster alone at 1 mol/L, and the etchant together with its waters at 1 mol/L, each in the continuum.", "cluster": {"centre": "Si2", "centre's_charge": 0.87, "centre's_neighbours": [{"atoms": "Si2–H5", "group": "H, which leaves", "length_ang": 1.489, "bond_order": 0.91, "charge": -0.18}, {"atoms": "Si2–O1", "group": "OH", "length_ang": 1.669, "bond_order": 0.75, "charge": -0.92, "hydrogen_bonds_accepted": 0, "angle_from_the_leaving_atom": 110}, {"atoms": "Si2–Si3", "group": "SiH₃", "length_ang": 2.346, "bond_order": 0.99, "charge": 0.37, "angle_from_the_leaving_atom": 111}, {"atoms": "Si2–H6", "group": "H", "length_ang": 1.489, "bond_order": 0.9, "charge": -0.18, "angle_from_the_leaving_atom": 107}], "highest_filled_eV": -10.13, "lowest_empty_eV": 0.879}, "etchant_with_its_waters": {"molecules": "OH⁻ + 3 H₂O", "highest_filled_eV": -9.85}}, "mechanism": "associative: the centre takes a new group, and the bond breaks afterwards", "lowest_path_found": [{"point": "the reactants' complex", "molecules": "Si₂H₅O⁻ + 4 H₂O", "free_energy_at_25_C_kJ_per_mol": {"ωB97M-V": -12.6, "PBE0-D3(BJ)": -13.5, "r²SCAN-D4": -19.4, "LC-ωPBE-D3(BJ)": -6.5, "CCSD(T)": -14.2, "ωB97M-V in C-PCM": -16.9}, "energy_without_thermal_terms_by_ωB97M-V_kJ_per_mol": -76.3, "centre": "Si2", "centre's_charge": 0.88, "centre's_neighbours": [{"atoms": "Si2–H4", "group": "H, which leaves", "length_ang": 1.5, "bond_order": 0.87, "charge": -0.21}, {"atoms": "Si2–O1", "group": "O", "length_ang": 1.612, "bond_order": 0.91, "charge": -1.04, "hydrogen_bonds_accepted": 3, "angle_from_the_leaving_atom": 113}, {"atoms": "Si2–Si3", "group": "SiH₃", "length_ang": 2.361, "bond_order": 0.94, "charge": 0.3, "angle_from_the_leaving_atom": 107}, {"atoms": "Si2–H10", "group": "H", "length_ang": 1.5, "bond_order": 0.88, "charge": -0.21, "angle_from_the_leaving_atom": 105}], "imaginary_modes_counted_as_real_per_cm": ["3i"]}, {"point": "saddle 1", "what": "Between the two ends of its descents, Si2–O8 forms.", "unstable_mode_per_cm": "129i", "that_mode_mostly_changes": ["Si2–O8"], "free_energy_at_25_C_kJ_per_mol": {"ωB97M-V": 36.7, "PBE0-D3(BJ)": 40.1, "r²SCAN-D4": 34.2, "LC-ωPBE-D3(BJ)": 43.8, "CCSD(T)": 41.5, "ωB97M-V in C-PCM": 31.3}, "energy_without_thermal_terms_by_ωB97M-V_kJ_per_mol": -33.2, "centre": "Si2", "centre's_charge": 0.88, "centre's_neighbours": [{"atoms": "Si2–H4", "group": "H, which leaves", "length_ang": 1.485, "bond_order": 0.89, "charge": -0.19}, {"atoms": "Si2–O1", "group": "OH", "length_ang": 1.681, "bond_order": 0.73, "charge": -0.92, "hydrogen_bonds_accepted": 0, "angle_from_the_leaving_atom": 116}, {"atoms": "Si2–Si3", "group": "SiH₃", "length_ang": 2.343, "bond_order": 0.95, "charge": 0.33, "angle_from_the_leaving_atom": 114}, {"atoms": "Si2–O8", "group": "OH", "length_ang": 2.425, "bond_order": 0.16, "charge": -0.91, "hydrogen_bonds_accepted": 2, "angle_from_the_leaving_atom": 77}, {"atoms": "Si2–H10", "group": "H", "length_ang": 1.509, "bond_order": 0.85, "charge": -0.23, "angle_from_the_leaving_atom": 102}]}, {"point": "intermediate 1", "what": "an adduct", "molecules": "Si₂H₇O₂⁻ + 3 H₂O", "free_energy_at_25_C_kJ_per_mol": {"ωB97M-V": 12.7, "PBE0-D3(BJ)": 18.1, "r²SCAN-D4": 15.4, "LC-ωPBE-D3(BJ)": 19.0, "CCSD(T)": 18.3, "ωB97M-V in C-PCM": 8.1}, "energy_without_thermal_terms_by_ωB97M-V_kJ_per_mol": -62.2, "centre": "Si2", "centre's_charge": 0.9, "centre's_neighbours": [{"atoms": "Si2–H4", "group": "H, which leaves", "length_ang": 1.489, "bond_order": 0.88, "charge": -0.21}, {"atoms": "Si2–O1", "group": "OH", "length_ang": 1.851, "bond_order": 0.48, "charge": -0.92, "hydrogen_bonds_accepted": 1, "angle_from_the_leaving_atom": 86}, {"atoms": "Si2–Si3", "group": "SiH₃", "length_ang": 2.37, "bond_order": 0.92, "charge": 0.26, "angle_from_the_leaving_atom": 123}, {"atoms": "Si2–O6", "group": "OH", "length_ang": 1.848, "bond_order": 0.48, "charge": -0.93, "hydrogen_bonds_accepted": 1, "angle_from_the_leaving_atom": 86}, {"atoms": "Si2–H10", "group": "H", "length_ang": 1.497, "bond_order": 0.89, "charge": -0.21, "angle_from_the_leaving_atom": 121}]}, {"point": "saddle 2", "what": "Between the two ends of its descents, Si2–H4 breaks.", "unstable_mode_per_cm": "262i", "that_mode_mostly_changes": ["Si2–H4"], "free_energy_at_25_C_kJ_per_mol": {"ωB97M-V": 38.9, "PBE0-D3(BJ)": 35.3, "r²SCAN-D4": 28.8, "LC-ωPBE-D3(BJ)": 47.6, "CCSD(T)": 46.4, "ωB97M-V in C-PCM": 34.1}, "energy_without_thermal_terms_by_ωB97M-V_kJ_per_mol": -28.8, "centre": "Si2", "centre's_charge": 1.14, "centre's_neighbours": [{"atoms": "Si2–H4", "group": "H, which leaves", "length_ang": 2.116, "bond_order": 0.23, "charge": -0.43}, {"atoms": "Si2–O1", "group": "OH", "length_ang": 1.674, "bond_order": 0.72, "charge": -0.93, "hydrogen_bonds_accepted": 0, "angle_from_the_leaving_atom": 85}, {"atoms": "Si2–Si3", "group": "SiH₃", "length_ang": 2.335, "bond_order": 0.92, "charge": 0.29, "angle_from_the_leaving_atom": 70}, {"atoms": "Si2–O8", "group": "OH", "length_ang": 1.674, "bond_order": 0.73, "charge": -0.93, "hydrogen_bonds_accepted": 0, "angle_from_the_leaving_atom": 85}, {"atoms": "Si2–H10", "group": "H", "length_ang": 1.507, "bond_order": 0.8, "charge": -0.25, "angle_from_the_leaving_atom": 177}]}, {"point": "intermediate 2", "what": "an intermediate with the bond broken and a new group on the centre", "molecules": "Si₂H₆O₂ + H⁻ + 3 H₂O", "free_energy_at_25_C_kJ_per_mol": {"ωB97M-V": 14.2, "PBE0-D3(BJ)": 8.5, "r²SCAN-D4": 2.2, "LC-ωPBE-D3(BJ)": 20.0, "CCSD(T)": 22.7, "ωB97M-V in C-PCM": 10.0}, "energy_without_thermal_terms_by_ωB97M-V_kJ_per_mol": -40.7, "centre": "Si2", "centre's_charge": 1.23, "centre's_neighbours": [{"atoms": "Si2–H4", "group": "H, which leaves", "length_ang": 3.457, "bond_order": 0, "charge": -0.5}, {"atoms": "Si2–O1", "group": "OH", "length_ang": 1.653, "bond_order": 0.76, "charge": -0.94, "hydrogen_bonds_accepted": 0, "angle_from_the_leaving_atom": 108}, {"atoms": "Si2–Si3", "group": "SiH₃", "length_ang": 2.359, "bond_order": 0.91, "charge": 0.27, "angle_from_the_leaving_atom": 79}, {"atoms": "Si2–O8", "group": "OH", "length_ang": 1.642, "bond_order": 0.8, "charge": -0.96, "hydrogen_bonds_accepted": 0, "angle_from_the_leaving_atom": 37}, {"atoms": "Si2–H10", "group": "H", "length_ang": 1.484, "bond_order": 0.89, "charge": -0.19, "angle_from_the_leaving_atom": 140}]}, {"point": "saddle 3", "what": "Between the two ends of its descents, H19 moves from O8 to H4.", "unstable_mode_per_cm": "1203i", "that_mode_mostly_changes": ["H4–H19", "O8–H19"], "free_energy_at_25_C_kJ_per_mol": {"ωB97M-V": 11.9, "PBE0-D3(BJ)": 5.4, "r²SCAN-D4": -4.3, "LC-ωPBE-D3(BJ)": 18.1, "CCSD(T)": 19.5, "ωB97M-V in C-PCM": 10.9}, "energy_without_thermal_terms_by_ωB97M-V_kJ_per_mol": -33.4, "note": "By ωB97M-V, with the thermal terms, it lies under a neighbouring minimum, and so is no barrier from that side.", "centre": "Si2", "centre's_charge": 1.23, "centre's_neighbours": [{"atoms": "Si2–H4", "group": "H₂, which leaves", "length_ang": 3.374, "bond_order": 0, "charge": -0.4}, {"atoms": "Si2–O1", "group": "OH", "length_ang": 1.663, "bond_order": 0.73, "charge": -0.95, "hydrogen_bonds_accepted": 0, "angle_from_the_leaving_atom": 111}, {"atoms": "Si2–Si3", "group": "SiH₃", "length_ang": 2.364, "bond_order": 0.9, "charge": 0.25, "angle_from_the_leaving_atom": 80}, {"atoms": "Si2–O8", "group": "OH", "length_ang": 1.622, "bond_order": 0.87, "charge": -1.02, "hydrogen_bonds_accepted": 1, "angle_from_the_leaving_atom": 35}, {"atoms": "Si2–H10", "group": "H", "length_ang": 1.49, "bond_order": 0.87, "charge": -0.21, "angle_from_the_leaving_atom": 139}], "other_changing_bonds": [{"atoms": "H4–H19", "length_ang": 1.056, "bond_order": 0.44}, {"atoms": "O8–H19", "length_ang": 1.188, "bond_order": 0.44}], "other_imaginary_modes_counted_as_real_per_cm": ["9i"]}, {"point": "the products' complex", "molecules": "Si₂H₅O₂⁻ + H₂ + 3 H₂O", "free_energy_at_25_C_kJ_per_mol": {"ωB97M-V": -85.0, "PBE0-D3(BJ)": -78.0, "r²SCAN-D4": -91.1, "LC-ωPBE-D3(BJ)": -76.9, "CCSD(T)": -85.4, "ωB97M-V in C-PCM": -88.6}, "energy_without_thermal_terms_by_ωB97M-V_kJ_per_mol": -128.8, "centre": "Si2", "centre's_charge": 1.24, "centre's_neighbours": [{"atoms": "Si2–H4", "group": "H₂, which leaves", "length_ang": 4.793, "bond_order": 0, "charge": 0.01}, {"atoms": "Si2–O1", "group": "O", "length_ang": 1.602, "bond_order": 0.94, "charge": -1.09, "hydrogen_bonds_accepted": 2}, {"atoms": "Si2–Si3", "group": "SiH₃", "length_ang": 2.367, "bond_order": 0.88, "charge": 0.23}, {"atoms": "Si2–O7", "group": "OH", "length_ang": 1.673, "bond_order": 0.72, "charge": -0.95, "hydrogen_bonds_accepted": 0}, {"atoms": "Si2–H10", "group": "H", "length_ang": 1.496, "bond_order": 0.85, "charge": -0.22}], "imaginary_modes_counted_as_real_per_cm": ["23i"]}], "barrier": {"at_25_C_kJ_per_mol": {"ωB97M-V": 51.5, "PBE0-D3(BJ)": 53.6, "r²SCAN-D4": 53.6, "LC-ωPBE-D3(BJ)": 54.1, "CCSD(T)": 60.6, "ωB97M-V in C-PCM": 51.0}, "range_over_the_methods_kJ_per_mol": 9.6, "that_range_as_percent_of_ωB97M-V's_barrier": 19, "by_ωB97M-V_it_runs": "from the reactants' complex to saddle 2", "its_parts_by_ωB97M-V_kJ_per_mol": {"energy_in_a_vacuum": 49.9, "the_continuum": -2.4, "zero_point_energy": -3.6, "thermal_enthalpy": -4.9, "minus_T_times_entropy": 12.4}, "the_same_rise_by_the_structures'_B3LYP-D4_kJ_per_mol": 75.0}, "rates": [{"celsius": 25, "barrier_by_ωB97M-V_kJ_per_mol": 51.5, "log10_of_the_rate_per_second_with_1_mol_per_L_of_etchant": {"ωB97M-V": 3.8, "PBE0-D3(BJ)": 3.4, "r²SCAN-D4": 3.4, "LC-ωPBE-D3(BJ)": 3.3, "CCSD(T)": 2.2, "ωB97M-V in C-PCM": 3.9}, "log10_of_the_dilute_rate_constant_from_the_separate_reactants_by_ωB97M-V_L_per_mol_s": 6.0}, {"celsius": 80, "barrier_by_ωB97M-V_kJ_per_mol": 53.2, "log10_of_the_rate_per_second_with_1_mol_per_L_of_etchant": {"ωB97M-V": 5.0, "PBE0-D3(BJ)": 4.7, "r²SCAN-D4": 4.7, "LC-ωPBE-D3(BJ)": 4.2, "CCSD(T)": 3.6, "ωB97M-V in C-PCM": 5.1}}], "another_path": {"mechanism": "associative: the centre takes a new group, and the bond breaks afterwards", "points": ["the reactants' complex", "saddle 1", "intermediate 1", {"point": "saddle 4", "what": "Between the two ends of its descents, Si2–H4 breaks, H14 moves from O5 to O8 and H19 moves from O8 to H4.", "unstable_mode_per_cm": "1042i", "that_mode_mostly_changes": ["H4–H19", "O8–H19"], "free_energy_at_25_C_kJ_per_mol": {"ωB97M-V": 39.1, "PBE0-D3(BJ)": 36.6, "r²SCAN-D4": 26.5, "LC-ωPBE-D3(BJ)": 46.5, "CCSD(T)": 49.4, "ωB97M-V in C-PCM": 32.7}, "energy_without_thermal_terms_by_ωB97M-V_kJ_per_mol": -16.3, "centre": "Si2", "centre's_charge": 1.16, "centre's_neighbours": [{"atoms": "Si2–H4", "group": "H, which leaves", "length_ang": 2.26, "bond_order": 0.18, "charge": -0.41}, {"atoms": "Si2–O1", "group": "OH", "length_ang": 1.693, "bond_order": 0.67, "charge": -0.93, "hydrogen_bonds_accepted": 0, "angle_from_the_leaving_atom": 174}, {"atoms": "Si2–Si3", "group": "SiH₃", "length_ang": 2.335, "bond_order": 0.93, "charge": 0.29, "angle_from_the_leaving_atom": 69}, {"atoms": "Si2–O5", "group": "OH", "length_ang": 1.673, "bond_order": 0.71, "charge": -0.92, "hydrogen_bonds_accepted": 1, "angle_from_the_leaving_atom": 85}, {"atoms": "Si2–H10", "group": "H", "length_ang": 1.48, "bond_order": 0.87, "charge": -0.2, "angle_from_the_leaving_atom": 78}], "other_changing_bonds": [{"atoms": "H4–H19", "length_ang": 1.093, "bond_order": 0.4}, {"atoms": "O8–H19", "length_ang": 1.161, "bond_order": 0.48}]}, "the products' complex"], "barrier_at_25_C_kJ_per_mol": {"ωB97M-V": 51.7, "PBE0-D3(BJ)": 53.6, "r²SCAN-D4": 53.6, "LC-ωPBE-D3(BJ)": 52.9, "CCSD(T)": 63.6, "ωB97M-V in C-PCM": 49.6}}, "net_reaction": {"about": "That bond's reaction with the neutral reagent, between separate molecules in the continuum with no explicit water, each at 1 mol/L but for water, which is pure. Against eight measured equilibria, ωB97M-V's net reactions are 28 kJ/mol (109%) too favourable for the four in which HF replaces a borate's OH, and 6 (47%) off on average for the rest.", "smiles": "O + O[SiH2][SiH3] >> O[SiH](O)[SiH3] + [H][H]", "free_energy_at_25_C_kJ_per_mol": {"ωB97M-V": -78.4, "PBE0-D3(BJ)": -70.6, "r²SCAN-D4": -82.7, "LC-ωPBE-D3(BJ)": -74.2, "CCSD(T)": -77.1, "ωB97M-V in C-PCM": -85.9}, "energy_without_thermal_terms_by_ωB97M-V_kJ_per_mol": -66.6}, "starts_in_the_search": 8516, "series": ["Si(SiH₃)–H, with H or OH on the centre, in which what changes is the number of OH groups on the centre", "SiH(SiH₃)(OH)–H with each etchant"], "structures_ang": {"the separate cluster": ["O 1.200 1.192 0.939", "Si -0.329 0.684 0.506", "Si -0.036 -1.177 -0.893", "H 1.281 1.957 1.530", "H -1.120 0.325 1.715", "H -1.060 1.772 -0.199", "H 0.677 -2.265 -0.173", "H -1.366 -1.682 -1.326", "H 0.752 -0.807 -2.098"], "the reactants' complex": ["O -0.085 0.550 0.341", "Si -0.514 1.867 -0.484", "Si -0.785 1.418 -2.786", "H -1.805 2.462 -0.005", "O 0.982 -2.517 1.847", "O 1.982 0.124 1.901", "O 0.138 -1.825 -0.768", "O -1.436 -0.752 2.253", "H 0.672 -2.456 0.917", "H 0.489 2.977 -0.373", "H 0.478 0.926 -3.408", "H -1.822 0.374 -3.028", "H -1.202 2.634 -3.545", "H 1.438 -1.654 1.973", "H 2.789 0.216 1.374", "H 1.229 0.362 1.274", "H -0.758 -2.125 -0.980", "H 0.020 -0.897 -0.395", "H -0.801 -1.484 2.350", "H -1.009 -0.198 1.542"], "saddle 1": ["O -0.273 -1.947 1.720", "Si 0.450 -1.802 0.210", "Si 2.607 -0.891 0.118", "H -0.435 -1.377 -0.903", "O 0.209 1.769 -1.538", "O -2.530 1.276 -1.832", "O -2.558 0.678 0.914", "O 0.030 0.530 0.723", "H -0.505 -1.059 2.042", "H 0.632 -3.275 -0.063", "H 2.956 -0.219 1.401", "H 2.737 0.116 -0.972", "H 3.669 -1.914 -0.126", "H 0.824 1.262 -2.088", "H -2.668 1.061 -0.881", "H -1.564 1.461 -1.869", "H -2.796 1.459 1.433", "H -1.539 0.657 0.911", "H 0.552 0.928 1.435", "H 0.201 1.287 -0.635"], "intermediate 1": ["O -0.852 -0.146 -2.178", "Si 0.777 -0.075 -1.301", "Si 0.065 1.805 -0.045", "H 0.499 -1.480 -0.895", "O -1.147 -1.819 1.919", "O 2.339 -0.240 -0.327", "O 1.513 -0.896 2.126", "O -2.610 -0.951 -0.339", "H -1.085 0.664 -2.655", "H 1.518 0.226 -2.566", "H -0.748 2.765 -0.855", "H -0.810 1.415 1.100", "H 1.179 2.603 0.552", "H -0.238 -1.447 1.921", "H 2.899 0.551 -0.343", "H -1.586 -1.471 1.112", "H 1.879 -0.621 1.235", "H 1.533 -0.092 2.665", "H -2.000 -0.615 -1.059", "H -3.125 -0.176 -0.068"], "saddle 2": ["O 2.117 -0.552 0.710", "Si 1.752 0.565 -0.482", "Si 0.865 2.611 0.212", "H -0.250 0.309 0.153", "O -2.118 -2.912 0.142", "O -0.421 -1.410 1.857", "O -1.583 -0.724 -1.590", "O 1.212 -0.039 -1.946", "H 1.368 -0.900 1.230", "H 3.170 0.833 -0.913", "H 1.779 3.802 0.129", "H 0.434 2.528 1.636", "H -0.330 2.957 -0.609", "H -2.060 -2.233 -0.564", "H -0.712 -1.032 2.702", "H -0.487 -0.650 1.190", "H -1.580 -2.515 0.859", "H -1.160 -0.253 -0.799", "H 0.265 -0.274 -2.003", "H -2.262 -0.112 -1.916"], "intermediate 2": ["O 2.118 1.607 0.021", "Si 0.893 1.431 -1.075", "Si 0.750 -0.831 -1.731", "H -1.944 0.452 0.639", "O -3.194 -0.933 -1.037", "O -0.586 -0.846 2.226", "O 2.004 -0.064 2.124", "O -0.557 1.974 -0.531", "H 2.108 1.010 0.818", "H 1.282 2.303 -2.211", "H 1.984 -1.242 -2.458", "H -0.406 -1.063 -2.641", "H 0.596 -1.738 -0.562", "H -2.634 -0.943 -1.829", "H -0.662 -1.765 1.924", "H -1.146 -0.318 1.567", "H -2.680 -0.375 -0.382", "H 1.053 -0.354 2.184", "H -1.164 1.310 -0.009", "H 2.185 0.384 2.964"], "saddle 3": ["O 2.170 1.596 0.002", "Si 0.890 1.450 -1.049", "Si 0.739 -0.811 -1.719", "H -1.935 0.568 0.570", "O -3.198 -0.978 -1.025", "O -0.601 -0.827 2.186", "O 2.016 -0.070 2.140", "O -0.523 1.979 -0.456", "H 2.148 1.012 0.805", "H 1.300 2.295 -2.206", "H 1.963 -1.240 -2.457", "H -0.421 -1.049 -2.626", "H 0.584 -1.734 -0.560", "H -2.640 -1.055 -1.814", "H -0.672 -1.733 1.845", "H -1.125 -0.279 1.538", "H -2.690 -0.372 -0.427", "H 1.063 -0.346 2.184", "H -1.258 1.219 0.088", "H 2.188 0.378 2.982"], "the products' complex": ["O 1.367 0.813 0.272", "Si 1.309 -0.624 0.978", "Si -0.923 -1.162 1.552", "H -2.363 2.017 -0.608", "O 0.090 2.886 1.301", "O 0.494 -1.859 -2.365", "O 1.886 -1.873 0.025", "O 0.238 0.841 -2.089", "H 1.417 -1.973 -0.840", "H 2.173 -0.721 2.195", "H -1.558 -0.132 2.425", "H -1.778 -1.272 0.333", "H -1.047 -2.464 2.275", "H 0.588 2.092 0.937", "H -0.375 -2.275 -2.256", "H 0.314 -0.882 -2.345", "H -2.538 1.277 -0.571", "H 0.717 3.320 1.896", "H -0.678 1.121 -1.946", "H 0.665 0.872 -1.169"], "saddle 4": ["O -1.198 2.718 1.144", "Si -1.330 1.079 0.742", "Si -1.134 0.872 -1.576", "H -1.700 -1.055 0.098", "O -0.054 0.433 1.610", "O 2.342 -1.658 -0.744", "O 2.428 0.961 0.295", "O 0.164 -2.119 0.758", "H -0.408 3.182 0.827", "H -2.666 0.804 1.317", "H -0.086 -0.108 -1.964", "H -0.784 2.153 -2.274", "H -2.434 0.429 -2.152", "H 0.103 -0.535 1.481", "H 1.531 -1.911 -0.223", "H 2.049 -1.646 -1.667", "H 1.610 0.904 0.830", "H 2.474 0.074 -0.130", "H -0.833 -1.654 0.387", "H -0.076 -2.924 1.243"]}, "run_times": ["search by a learned potential (OrbMol-v2) plus a model of solvation, 2 runs (11 to 20 atoms): 298 to 1,021 s each on 16 vCPUs (AMD EPYC, Intel Xeon).", "convergence of saddles, with the descents to their ends, by B3LYP-D4 in C-PCM water, in PySCF, 4 runs (20 atoms): 307 to 428 s each on 8 vCPUs (AMD EPYC, Intel Xeon).", "relaxation of the lowest candidates by B3LYP-D4 in C-PCM water, in PySCF, 5 runs (20 atoms): 43 to 326 s each on 8 vCPUs (AMD EPYC, Intel Xeon).", "vibrations by B3LYP-D4 in C-PCM water, in PySCF, 8 runs (20 atoms): 233 to 663 s each on 16 vCPUs (AMD EPYC, Intel Xeon).", "search by a learned potential (OrbMol-v2) plus a model of solvation, 4 runs (2 to 10 atoms): 10 to 215 s each on 4 vCPUs (AMD EPYC).", "relaxation of the lowest candidates by B3LYP-D4 in C-PCM water, in PySCF, 5 runs (2 to 11 atoms): 12 to 112 s each on 4 vCPUs (AMD EPYC).", "vibrations by B3LYP-D4 in C-PCM water, in PySCF, 5 runs (2 to 11 atoms): 4 to 141 s each on 4 vCPUs (AMD EPYC).", "def2-TZVPD single points in PySCF, in four functionals in SMD water, and in ωB97M-V also in C-PCM and a vacuum, 13 runs (2 to 20 atoms): 5 to 381 s each on 4 vCPUs (AMD EPYC, Intel Xeon)."]}